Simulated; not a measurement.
{"formula": "NiPtZn2", "space_group": "P4/mmm", "property": "optical response and colour of a metal", "method": {"name": "r²SCAN", "program": "our DFT code", "known_error": "In our tests on 21 metals, its reflectance near 633 nm missed the measured one by 4 percentage points in the median, but by 19 to 28 in copper, TiN and AuAl₂, and in an earlier test by 38 in VN."}, "notes": ["The spectrum is that of independent particles, without local fields or spin–orbit coupling. The free electrons' damping isn't calculated, but taken as 0.1 eV. The transitions between bands are smeared by 0.1 eV, and their lifetimes, which would smooth peaks and dips, are left out.", "A reflectance is a flat surface's at normal incidence, and the colour is that of its mirror reflection in daylight. They and ε are means over polarisations. The film is free-standing and has that mean ε, and the sunlight is AM1.5G. The sphere is far smaller than the wavelength, and a value for a range is a mean over photon energy.", "The lowest plasmon is taken as the first energy at which ε₁ rises through zero with an ε₂ under 2, or under 5 if that zero is sharp. The strongest peak of energy loss can lie far higher. Over 8 eV ε₁ often grazes zero, so the plasmon can be many eV wide, and another zero could have counted. Its energy hasn't been tested against measurement."], "caution": "The crystal's structure or ground state is in some doubt; see the notes after the results.", "values": {"unscreened_plasma_energy_of_free_electrons_eV": 6.92, "least_unscreened_plasma_energy_over_polarisations_eV": 6.09, "polarisation_of_plasmon_and_onset": "along c", "lowest_plasmon_eV": 15.74, "interband_onset_eV": null, "reflectance_percent": {"450 nm": 54, "550 nm": 58, "633 nm": 61, "650 nm": 62}, "permittivity_at_633_nm": {"ε1": -7.1, "ε2": 17}, "interband_ε2": {"0.5 eV": 20, "0.75 eV": 17, "1 eV": 16, "1.25 eV": 21, "1.5 eV": 20, "2 eV": 16, "3 eV": 10, "5 eV": 6.7}, "plasmonic_quality_−ε1/ε2_at_633_nm": 0.43, "colour_CIELAB": {"L*": 81, "a*": 1, "b*": 4, "C*": 4}, "sunlight_absorbed_by_an_opaque_piece_percent": 35, "daylight_through_a_10_nm_film_percent": 28, "width_of_hyperbolic_range_eV": 0.0, "absorption_of_a_small_sphere_in_water_um2_per_um3": {"400 to 700 nm": 19, "700 to 1350 nm": 5.2}, "mean_interband_ε2_from_800_to_2500_nm": 18}, "structure": {"cell": {"a": 3.866, "c": 3.473}, "sites": [["Ni", "1a", 0, 0, 0], ["Pt", "1c", 0.5, 0.5, 0], ["Zn", "2e", 0, 0.5, 0.5]], "relaxed_in": "r²SCAN", "starting_structure": "a calculated one from the Alexandria database"}, "ground_state": {"method": "r²SCAN", "program": "our DFT code", "energy_above_hull_meV_per_atom": 12, "magnetic_order": "none"}, "repeats": [{"of": "a metal's optical spectrum", "report": ["Where the record gives no value, any figure that this repeat has for it isn't a value either.", "Optical spectrum by independent particles, in VASP with r²SCAN, on the structure that r²SCAN relaxed in our DFT code, without local fields or spin–orbit coupling. It takes from our DFT code what the highest bands add to ε₁. The free electrons' damping isn't calculated, but taken as 0.1 eV. VASP smears the transitions by 0.18 eV, against 0.1 in our DFT code, so more of the lowest ones' absorption can show at 0.5 eV.", "The free electrons' plasma energy is 6.93 eV (6.1 across c and 8.4 along c). The plasmon is given for light polarised along c, where the crystal conducts best. That polarisation's ε₁ first rises through zero at 4.27 eV, but with an ε₂ of 6.8 that is too damped to count as a plasmon. The lowest zero that is sharp, or has little loss, is the plasmon at 15.76 eV.", "The transitions between bands give a mean ε₂ of 22 at 0.5 eV, 17 at 1 eV, 16 at 2 eV, 10 at 3 eV and 6.8 at 5 eV. Up to 8 eV, it has a peak of 21 at 1.4 eV. For light polarised along c, their ε₂ is already over 1 at 0.3 eV, the lowest energy that is looked at, so no onset is given. A clear window, in which it stays under 1 just above the plasmon, is looked for only where the plasmon lies under 5 eV.", "At 633 nm (1.96 eV) the mean ε is −6.8 + 17i, so that −ε₁/ε₂ is 0.41, and a flat surface reflects 61%, as a mean over polarisations. By axis, ε is −3.9 + 18i across c and −13 + 14i along c. By axis it reflects 56% across c and 70% along c, a contrast of 13 points by the unrounded values.", "It reflects 53% at 450 nm, 58% at 550 nm and 62% at 650 nm. In daylight that is a lightness L* of 81, with a* = 1 (red is positive and green negative) and b* = 4 (yellow is positive and blue negative), for a chroma of 4.", "An opaque piece absorbs 35% of sunlight (AM1.5G), and a free film 10 nm thick, with its ε averaged over directions, would pass 28% of daylight.", "A sphere of it in water, far smaller than the wavelength, has a cross-section for absorption, in μm² for each μm³, of 19 from 400 to 700 nm and 5.2 from 700 to 1350 nm, as means over photon energy. It has no strong, clear peak between 0.5 and 5 eV, but rises to 58 by 5 eV. The sphere's plasmon needs ε₁ near −3.5 and a small ε₂.", "From 800 to 2500 nm the transitions between bands give a mean ε₂ of 19. Within that range their ε₂ is 22 at 0.5 eV, 17 at 0.75 eV, 17 at 1 eV, 19 at 1.25 eV and 20 at 1.5 eV.", "From 4.56 eV to 5.63 eV, ε₁ is negative for one polarisation and positive for another, and that is the widest of several such stretches. But to count as hyperbolic it has to be larger in size than ε₂ in both, and no such range is 0.05 eV wide. Within that stretch it comes nearest at 5.26 eV, where ε is 1.8 + 7.2i across c and −1.7 + 6.7i along c.", "These values are from the mean of the spectra on several k-meshes, whose plasma energies are 6.9, 6.9 and 7.0 eV."]}], "notes_on_the_results": {"notes": ["The free electrons' plasma energy is 6.92 eV (6.1 across c and 8.3 along c). The plasmon is given for light polarised along c, where the crystal conducts best. That polarisation's ε₁ first rises through zero at 4.24 eV, but with an ε₂ of 6.7 that is too damped to count as a plasmon. The lowest zero that is sharp, or has little loss, is the plasmon at 15.74 eV.", "Up to 8 eV, the mean ε₂ of the transitions between bands has a local peak of 21 at 1.4 eV. For light polarised along c, the ε₂ of the transitions between bands is already over 1 at 0.3 eV, the lowest energy that is looked at, so no onset is given. A clear window, in which it stays under 1 just above the plasmon, is looked for only where the plasmon lies under 5 eV.", "At 633 nm, by axis, ε is −4.1 + 18i across c and −13 + 14i along c. Depending on the polarisation, it reflects 57% across c and 70% along c, a contrast of 14 points by the unrounded values.", "The absorption of a small sphere of it in water has no strong, clear peak between 0.5 and 5 eV, but rises to 58 μm² per μm³ by 5 eV. The sphere's plasmon needs ε₁ near −3.5 and a small ε₂.", "From 4.62 eV to 5.63 eV, ε₁ is negative for one polarisation and positive for another, and that is the widest of several such stretches. But to count as hyperbolic it has to be larger in size than ε₂ in both, and no such range is 0.05 eV wide. Within that stretch it comes nearest at 5.16 eV, where ε is 1.8 + 6.6i across c and −1.7 + 7.0i along c.", "The remaining notes are on the crystal's structure and ground state.", "The crystal lies 12 meV per atom above another structure of this formula, one from OQMD in space group I4/mmm."]}, "run_times": {"this_property": ["Our DFT code, r²SCAN single point with independent-particle optics (4 atoms, 1,134 k-points, 567-point k-mesh for the optics, 60 bands, k·p interpolation between the k-points): 41 s on 4 vCPUs (AMD EPYC)."]}}